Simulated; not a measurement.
{"formula": "RaNp(PO4)2", "space_group": "C2/c", "property": "effective masses", "method": {"name": "r²SCAN without spin–orbit coupling or phonons, as the bare bands' conductivity masses, averaged over each edge's carriers at 300 K", "program": "The DFT code and BoltzTraP2 26.3.1"}, "notes": ["A carrier's mass is the harmonic mean over directions.", "The distance to the next band is the least at one k-point, among the states within 0.1 eV of the edge.", "The moments are held in their order, which a real crystal may have lost at 300 K. Another order, even of nearly the same energy, can halve or double a heavy mass.", "Values are capped at 50 mₑ. A heavier mass is only rough, and the interpolation's noise can make it far too light.", "In reality an actinide's 5f bands are much changed by spin–orbit coupling and by correlation, which are left out, so the figures for any edge that is made of them are only a rough guide.", "Coordinates of k are in the reciprocal axes of the conventional cell.", "The remaining notes are on the crystal's structure and ground state.", "Nearly all the compounds of Ra from which the hull is built are copies of like elements' compounds, so a missing competing phase is likelier than usual.", "A partly filled 5f shell has several states in r²SCAN, and a calculation can end in one that is up to 0.1 eV per atom above the lowest, with another gap and another ranking of the magnetic orders.", "The ground state's moments on neptunium are the spins alone, without the orbital moments that spin–orbit coupling brings. The real moments on neptunium, and their order, may be quite different, or they may vanish.", "r²SCAN puts the filled 5f levels of neptunium too high and the empty ones too low, so the real gap may be much wider than r²SCAN's, as it was by 1.5 to 2 eV in our tests of three dioxides.", "With spin–orbit coupling a gap in r²SCAN is usually too narrow, so it needn't be nearer the real one than the gap without.", "r²SCAN can choose the wrong magnetic order, or give one to a crystal that really has none."], "caution": "Some of these results are doubtful; see the notes after them.", "structure": {"cell": {"a": 13.002, "b": 5.407, "c": 9.497, "beta": 102.95}, "sites": [["Ra", "4c", 0.25, 0.25, 0], ["Np", "4e", 0, 0.187, 0.25], ["P", "8f", 0.0855, 0.2599, 0.6123], ["O", "8f", 0.0304, 0.184, 0.9088], ["O", "8f", 0.1071, 0.487, 0.1877], ["O", "8f", 0.1184, 0.28, 0.466], ["O", "8f", 0.1478, 0.0501, 0.7047]], "relaxed_in": "r²SCAN", "starting_structure": "a guess, made by putting other elements into another crystal's structure, with its cell estimated from like compounds, by learned potentials and a fit to DFT's volumes"}, "values": {"electron_mass_mₑ": "over 50", "electron_masses_by_direction_mₑ": {"along a": "over 50", "along b": "over 50", "normal to the ab plane": "over 50"}, "electron_density_of_states_mass_mₑ": 27, "effective_density_of_conduction_states_at_300_K_per_cm3": 3.4e+21, "conduction_bottom_at": "zone-boundary point k = (1, 0, −0.5)", "distance_to_the_next_conduction_band_of_its_spin_eV": 0.27, "hole_mass_mₑ": 30, "hole_masses_by_direction_mₑ": {"along b": 10, "at 3° from a": "over 50", "at 3° from the normal to the ab plane": "over 50"}, "hole_density_of_states_mass_mₑ": 18, "effective_density_of_valence_states_at_300_K_per_cm3": 1.9e+21, "valence_top_at": "zone-boundary point k = (1, 0, 0)", "distance_to_the_next_valence_band_of_its_spin_eV": 0.0}, "ground_state": {"method": "r²SCAN", "program": "dft", "energy_above_hull_meV_per_atom": 0, "magnetic_order": "antiferromagnetic", "kind_of_order_is_decided_in_this_method": false}, "notes_on_the_results": {"notes": ["Electrons, whose edge lies at the zone-boundary point k = (1, 0, −0.5): 160 mₑ along a, 320 along b and 14000 normal to the ab plane, with a harmonic mean of 320. Their density-of-states mass, with all bands and valleys, is 26.6 mₑ. At the edge's own wavevector, the next band of its spin lies 0.36 eV higher. Among the states within 0.1 eV of the edge, that vertical distance falls to about 0.27 eV.", "The valence band comes within 0.02 eV of its top at the zone-boundary point k = (1, 0, −0.5) too.", "Holes, whose edge lies at the zone-boundary point k = (1, 0, 0): 10.2 mₑ along b, 440 at 3° from a and 1700 at 3° from the normal to the ab plane, with a harmonic mean of 29.6. Their band comes within 0.02 eV of that edge at the zone-boundary point k = (1, 0, −0.5), where the gap counts as direct. Their density-of-states mass, with all bands and valleys, is 18.1 mₑ. At the edge's own wavevector, the next band of its spin lies 0.07 eV lower. Among the states within 0.1 eV of the edge, that vertical distance falls to zero.", "The gap of these bands, 1.68 eV, is well under HSE06's, 3.84, so their edges may be other states than the real ones, or have other shapes.", "The remaining notes are on the crystal's structure and ground state.", "The magnetic order is undecided, since the lowest states are too close to rank with confidence.", "The gap depends on the order: in r²SCAN and on the same k-points, another state, with a net moment of 3.0 μB per formula unit, has a gap that is 0.11 eV narrower."], "on_the_method": {"known_error": "We have no test on magnets or on bands as narrow as its electrons' and holes', whose masses depend strongly on the functional, and whose real carriers often hop as small polarons."}}, "run_times": {"this_property": ["r²SCAN single point with band energies, 4 runs (24 atoms, 120 k-points, spin-polarised): from 68 s (bands at 28 k-points) to 7.8 min (bands at 320 k-points) on 16 vCPUs, summing to 15 min.", "BoltzTraP2, band interpolation and Boltzmann transport (24 atoms, 12 bands, 57 irreducible k-points): 6 s on 4 vCPUs (AMD EPYC).", "Together these used 4.0 vCPU-hours."]}}